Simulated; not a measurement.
{"step": "MoBr3* → MoBr2* + Br*", "face": "Mo₅Si₃(110)", "about": "Part of a network of reactions for the thermal atomic layer deposition of Mo5Si3 on itself. The slab was cut from the crystal at rev-vdW-DF2's lattice (a = 9.661, c = 4.905 Å), and is 6.8 Å thick, with its lowest 39% of atoms held and Si outermost. In rev-vdW-DF2 it had the lowest surface energy of 18 endings of 3 low-index faces that aren't polar, each in its smallest cell, at chemical potentials midway between those of the film's equilibria with its two neighbouring solids. In rev-vdW-DF2's tests of this slab with Cl, CO and an adatom, a finer k-mesh than the energies' moved an energy of adsorption by up to 0.01 eV (0.7%), a wider cell (where the site was the same) by 0.010 eV (0.5%), and more held layers by 0.11 eV (5.8%), where the percentages are of those energies' mean size.", "method": "Plane-wave PAW DFT in our DFT code. rev-vdW-DF2 made the structures and vibrations, from starts that learned potentials proposed, and r²SCAN+rVV10, optB88-vdW and RPBE are single points on those structures. optB88-vdW is close kin to rev-vdW-DF2, so their agreement shows little, and RPBE has no dispersion, so it binds large fragments too weakly. A star marks what is adsorbed. Each fragment is alone in its cell on a clean face, where a film that grows is crowded and rough. Energies are electronic, with no zero-point energy unless they say so. The slab is Mo30Si24, with its lowest 21 atoms held, in a cell of 1.01 nm² by 22.5 Å, with a dipole correction. Its k-mesh is 2×2 shifted for structures and 3×3 for energies, which are extrapolated from a Gaussian smearing of 0.2 eV. Each energy had a search for lower electronic states. rev-vdW-DF2's also tested for a magnet, and the other methods have spin only where it found one. Wavenumbers are with the slab held still, so by the reduced mass the stretch of a bond to one of its atoms is too low, by up to about half where that atom is much the lighter. Reactants and products are each at their lowest found, and apart, from runs that aren't among those timed here. Atoms count as bonded within 1.22 times the sum of their covalent radii plus 0.1 Å, and hollows of different stacking aren't told apart.", "search": "The learned potential PET-MAD began 18 scans and 40 guesses with the bonds half made, and refined the lowest, which it also tried at 24 other places. Another learned potential climbed from 32 copies of the lowest tops. DFT tried 3 of the lowest paths, and a lower one may exist. Moves between sites and conformers are taken to be faster than the step. One calculator jumped between all these structures, which is the likely cause of any warning on its trajectory's energy.", "known_errors": ["Against 15 barriers of small molecules on Ru, Rh, Ir and NiAl, derived from measurements (three are those of functionals that match molecular beams, one of them RPBE), the mean absolute error was 0.41 eV (46% of the mean size) in rev-vdW-DF2, 0.50 (55%) in r²SCAN+rVV10, 0.35 (39%) in optB88-vdW and 0.16 (18%) in RPBE. On average rev-vdW-DF2 put the 7 from the gas 0.56 eV (77%) too low, the 5 splittings on the surface 0.29 eV (31%) too low and the 3 recombinations 0.28 eV (22%) too high. In rev-vdW-DF2, 29 differences between them of over 0.2 eV (0.87 on average) were 58% off, and 86% had the right sign. So rev-vdW-DF2 missed our pass mark (0.2 eV and 25%, with differences under 50% off and 85% right in sign). RPBE met it. Trends between faces are barely tested. No measured case had a halogen, a precursor or a large ligand, or was on Mo or a silicide.", "In all 26 whole reactions that were checked against tabulated enthalpies (of metal halides, carbonyls and RuO₄), all four methods put the way from the gaseous precursor to the film too far uphill, by a mean 1.6 to 1.9 eV a molecule (47% to 57% of the mean size). Their spread doesn't show this error, and how it's shared among the steps is unknown.", "A random 162 steps were searched again on PET-MAD alone, about three times as hard and from another seed. In rev-vdW-DF2 its top was over 0.1 eV lower (about 14% of a typical barrier) in 24, and that much higher in 11. Only 10 of the lower ones were converged saddles that lead to the products, and those were at most 0.5 eV lower.", "As a test of the program alone, VASP made r²SCAN+rVV10 single points on the same structures for 1099 steps of smaller fragments without spin. Its barriers differed from our DFT code's by a mean 0.004 eV (0.6% of their mean size), and by at most 0.03."], "outcome": "The top is a saddle that was converged on DFT's forces, with a negative curvature along its mode. DFT relaxations from its two sides gave the structures before and after it. Those could stop at 0.05 eV/Å, so either may be a shelf and no true minimum.", "top_above_the_reactants_eV": {"rev-vdW-DF2": 0.46, "r²SCAN+rVV10": 0.45, "optB88-vdW": 0.49, "RPBE": 0.5, "range": "0.05 eV, 11% of their mean size (0.04 eV without RPBE)"}, "reaction_energy_eV": {"rev-vdW-DF2": -0.35, "r²SCAN+rVV10": -0.41, "optB88-vdW": -0.33, "RPBE": -0.2, "range": "0.21 eV, 65% of their mean size (0.08 eV without RPBE)", "signs": "agree"}, "rates": {"about": "By transition-state theory, at kT/h over the highest in free energy of the top and the two sides, with no tunnelling, diffusion or count of equivalent paths. Where two fragments meet, a constant is per site, and is to be multiplied by both coverages. The adsorbate's atoms vibrate harmonically on a rigid slab, with imaginary modes and those under 50 cm⁻¹ raised to that, which understates the entropy of what is loosely bound.", "°C": [200, 300, 400], "forward": {"rev-vdW-DF2_zero_point_change_to_the_top_eV": 0.0, "rev-vdW-DF2_prefactor_over_the_top_at_300_°C_per_s": "1.4e+12", "log10_rate_constant_per_s": {"rev-vdW-DF2": [7.3, 8.1, 8.7], "r²SCAN+rVV10": [7.4, 8.2, 8.8], "optB88-vdW": [7.0, 7.9, 8.6], "RPBE": [6.9, 7.8, 8.5], "range": [0.5, 0.4, 0.3], "range_without_RPBE": [0.4, 0.3, 0.2]}}, "backward": {"rev-vdW-DF2_zero_point_change_to_the_top_eV": -0.01, "rev-vdW-DF2_prefactor_over_the_top_at_300_°C_per_s": "3.3e+12", "log10_rate_constant_per_s": {"rev-vdW-DF2": [3.9, 5.4, 6.5], "r²SCAN+rVV10": [3.4, 5.0, 6.1], "optB88-vdW": [3.9, 5.4, 6.5], "RPBE": [5.2, 6.5, 7.4], "range": [1.8, 1.5, 1.3], "range_without_RPBE": [0.5, 0.4, 0.4]}}}, "in_rev-vdW-DF2": {"apart": {"MoBr3*": "Mo to 3 Mo and 3 Si; Br to 2 Mo (×2)", "MoBr2*": "Mo to 3 Mo and 3 Si; Br to 2 Mo (×2)", "Br*": "Br to 2 Mo"}, "along_the_path": {"before": {"eV_against_the_top_on_the_structures_mesh": -0.46, "parting_Mo1–Br4_Å": 2.5, "bonded": "Mo to 3 Mo and 3 Si; Br to 2 Mo (×2)"}, "top": {"eV_against_the_top_on_the_structures_mesh": 0.0, "parting_Mo1–Br4_Å": 4.01, "bonded": "Mo to 3 Mo and 3 Si; Br to 2 Mo (×2); Br to 2 Si"}, "after": {"eV_against_the_top_on_the_structures_mesh": -0.14, "parting_Mo1–Br4_Å": 4.49, "bonded": "Mo to 3 Mo and 3 Si; Br to 2 Mo (×2); Br to 1 Si"}}, "at_the_top": {"bonds_to_the_slab_Å": {"Mo1–Si(s)": [2.37, 2.45, 2.46], "Mo1–Mo(s)": [2.8, 2.9, 2.94], "Br2–Mo(s)": [2.64, 2.77], "Br3–Mo(s)": [2.63, 2.79], "Br4–Si(s)": [2.58, 2.67]}, "own_bonds_Å": {"Mo1–Br2": 2.7, "Mo1–Br3": 2.71}, "bader_charge_e": -1.11, "bader_charges_e": {"Mo1": 0.32, "Br2": -0.46, "Br3": -0.46, "Br4": -0.51}, "work_function_eV": {"clean": 4.92, "with_it": 4.82}, "d_band_centre_of_the_bonded_atoms_when_clean_eV": -0.34, "largest_move_of_a_slab_atom_Å": 0.25, "wavenumbers_cm-1": "31i 51 81 88 95 102 132 149 154 192 209 224", "structure_Å": "Mo1 0.00 0.00 0.63; Br2 2.55 -0.46 1.42; Br3 -0.68 2.50 1.43; Br4 -3.64 -0.27 2.30; Mo(s) -0.60 -0.70 -2.01; Si(s) 1.07 1.15 -1.13; Mo(s) -1.74 1.77 -0.87; Mo(s) 1.95 -1.58 -0.90; Si(s) -2.30 -0.68 0.13; Si(s) -0.48 -2.35 0.11; Mo(s) 3.73 0.41 -0.93; Mo(s) 0.11 3.74 -0.94; Si(s) -4.03 1.11 0.05"}}, "run_times": ["a search for a fragment's poses with the learned potential PET-MAD (58 atoms): 451 s on 16 vCPUs (AMD EPYC).", "a search for a step's saddles with the learned potential PET-MAD (58 atoms): 1,423 s on 16 vCPUs (Intel Xeon).", "rev-vdW-DF2 search for a saddle and its ends in our DFT code, with the learned potential PET-MAD choosing the steps, 2 runs (58 atoms): 226 to 413 s each on 16 vCPUs (AMD EPYC, Intel Xeon).", "rev-vdW-DF2 relaxation of a slab in our DFT code (54 atoms): 20 s on 16 vCPUs (AMD EPYC).", "rev-vdW-DF2 single point on a slab in our DFT code, with a search for lower electronic states, 3 runs (54 to 58 atoms): 14 to 230 s each on 16 vCPUs (AMD EPYC, Intel Xeon).", "r²SCAN+rVV10 single point on a slab in our DFT code, with a search for lower electronic states, 2 runs (54 to 58 atoms): 62 to 105 s each on 16 vCPUs (AMD EPYC, Intel Xeon).", "optB88-vdW single point on a slab in our DFT code, with a search for lower electronic states, 2 runs (54 to 58 atoms): 19 to 30 s each on 16 vCPUs (AMD EPYC).", "RPBE single point on a slab in our DFT code, with a search for lower electronic states, 2 runs (54 to 58 atoms): 16 to 27 s each on 16 vCPUs (AMD EPYC, Intel Xeon).", "searches for saddles and their ends with a learned potential, and not DFT (58 atoms): 30 s on one shared H100.", "rev-vdW-DF2 force constants of an adsorbate by finite differences in our DFT code (58 atoms): 241 s on 16 vCPUs (AMD EPYC)."]}